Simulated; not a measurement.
{"title": "Diffusion of In through hexagonal NbN, by Nb vacancies", "series": ["Guests in hexagonal NbN, on the Nb site", "In in conducting nitrides, on a metal's site"], "method": "Plane-wave PAW DFT in our DFT code, in a neutral periodic cell of the ideal crystal, of fixed size, at 0 K, with no zero-point energy or spin–orbit coupling. The learned potential PET-OMat-S 1.0 proposed starting structures, and gives none of the values. r²SCAN relaxed them with quicker settings: a 2×2×2 k-mesh, a smearing of 0.2 eV, coarser grids, larger cores for a host's late metals, and plane waves that fade out around 390 eV. r²SCAN's energies are single points at those structures, on a 6×6×6 mesh (interpolated from a coarser one) with that cutoff at 510 eV and a search for lower electronic and magnetic states, and are extrapolated from a smearing of 0.1 eV to none. PBEsol, RPBE and optB86b-vdW gave single points on the coarse mesh, with spin only where r²SCAN has moments and with those structures stretched to each one's own lattice, and take r²SCAN's correction for the mesh.", "search": "The potential found 10 forms and tried 38 paths between them. r²SCAN then made 8 relaxations, screened the saddles that could matter by single points, and made 7 climbing-image elastic bands, from bent starts. No saddle's vibrations were calculated. The search allows one vacancy, within 5.2 Å of the guest, and at most one host atom on a wrong site, so it leaves out clusters of vacancies. This is diffusion through the perfect lattice, while in a real film grain boundaries are often much faster.", "definitions": "The migration barrier is the highest saddle of the lowest path found on which the guest can travel without end, over the defect's lowest form. The pair has to travel as a whole, so the vacancy must also get round the guest, or leave it and come back. A binding energy is positive where the two attract. The activation energies are the highest saddle over the lone guest on its site, with and without the cost of making the vacancy, and hold at low temperature while few guests are paired. But where a vacancy costs less than the binding energy, most guests on these sites are paired in equilibrium, so the one with equilibrium vacancies counts from the pair, and equals the migration barrier. Clusters aren't allowed for. A guest that prefers another sort of site has to pay that difference too. A removed host atom goes to a reservoir at either of two limits. Each is where the host meets that pure element (body-centred cubic Nb; N₂ gas) or, if that comes first, where the other element's vacancies cost nothing. Each method has its own limits, which are named as in r²SCAN. These are outer bounds, which ignore antisites, the host's other compounds and any that the guest would form. A relaxation volume is by how much the defect would swell the crystal at a fixed shape (which the bulk modulus also assumes), and directions are on the conventional cell's three axes.", "known_errors": "Against measurements, the main method's activation energies with equilibrium vacancies, taken at a pure element's chemical potential or midway between the two and not at these records' narrower limits, were 51% off on average (2.25 eV, and at worst 101% too high, for Mo in MoSi₂) for 10 cases in TiC, ZrC, NbC, NiAl, MoSi₂, TiSi₂, CoSi₂ and TiN, and 9 were too high. That misses our mark for the values. The other functionals erred alike. The cell's size and the search's limits explain a part. The rest, which wasn't tested, is probably that real samples are off stoichiometry, and diffuse by clusters of defects or along boundaries. So diffusion in a real film may be many decades faster. The barrier wasn't checked apart from the other terms. In tests, a final mesh 1.6 times as dense moved 9 barriers by 0.01 eV on average (0.4% of their size, and 0.03 eV at most), and 21 vacancies' formation energies by 0.03 eV on average (1.4% of their size, and 0.13 eV at most). Cells of twice the size moved 14 barriers by 0.09 eV on average (3.0% of their size, and 0.39 eV at most), and 12 vacancies' formation energies by 0.07 eV on average (2.3% of their size, and 0.29 eV at most). VASP in our DFT code's place moved 7 barriers by 0.01 eV on average (0.3% of their size, and 0.02 eV at most), and 4 vacancies' formation energies by 0.01 eV on average (0.3% of their size, and 0.02 eV at most). The search can miss a lower path or form. Of 53 routes that a test searched again, twice as hard and with other potentials, 4 ended with a saddle or a resting form over 0.1 eV lower, and 2 with one that much higher, by up to 23% of the barrier. Binding energies are less sure in proportion. The denser mesh moved 7 of them by 0.03 eV on average (9% of their size, and 0.06 eV at most), and the larger cells moved 10 by 0.04 eV (10%, and 0.14 eV at most).", "host": {"name": "hexagonal NbN", "structure": "WC type", "space_group": "P-6m2 (187)", "r²SCAN lattice constants, Å": [2.953, 2.953, 2.876], "r²SCAN bulk modulus, GPa": 332, "supercell": "128 sites, at least 11.5 Å from their images", "formation energy, eV per atom": {"r²SCAN": -1.33, "PBEsol": -1.33, "RPBE": -0.95, "optB86b-vdW": -1.34}, "r²SCAN mean Bader charges, e": {"Nb": 1.59, "N": -1.59}, "r²SCAN chemical potentials, in eV from the pure elements'": {"Nb-rich": {"Nb": 0.0, "N": -2.66}, "N-rich": {"Nb": -2.66, "N": 0.0}}}, "values": {"migration barrier, eV": {"r²SCAN": 3.14, "PBEsol": 3.13, "RPBE": 2.95, "optB86b-vdW": 3.08}, "vacancy's formation energy, eV": {"against pure Nb": {"r²SCAN": 3.69, "PBEsol": 3.69, "RPBE": 3.07, "optB86b-vdW": 3.71}, "Nb-rich": {"r²SCAN": 3.69, "PBEsol": 3.69, "RPBE": 3.07, "optB86b-vdW": 3.71}, "N-rich": {"r²SCAN": 1.03, "PBEsol": 1.03, "RPBE": 1.17, "optB86b-vdW": 1.04}}, "activation energy with equilibrium vacancies, eV": {"Nb-rich": {"r²SCAN": 6.25, "PBEsol": 6.36, "RPBE": 5.55, "optB86b-vdW": 6.33}, "N-rich": {"r²SCAN": 3.59, "PBEsol": 3.7, "RPBE": 3.64, "optB86b-vdW": 3.66}}, "binding energy of the lowest pair, eV": {"r²SCAN": 0.58, "PBEsol": 0.46, "RPBE": 0.48, "optB86b-vdW": 0.46}, "activation energy at a fixed concentration of vacancies, eV": {"r²SCAN": 2.56, "PBEsol": 2.67, "RPBE": 2.47, "optB86b-vdW": 2.62}, "r²SCAN binding energy of a pair 5.11 Å apart, partly with the quicker settings, eV": 0.07, "the path's highest hop that moves the guest": {"in which": "the guest moves 2.92 Å", "its top over the lowest pair, eV": {"r²SCAN": 1.41, "PBEsol": 1.4, "RPBE": 1.29, "optB86b-vdW": 1.35}}, "directions": "That barrier is for travel within the (0 0 1) plane or any equivalent. A vacancy that goes further than 5.2 Å from the guest wasn't tried, and might open more directions at that barrier.", "migration barrier in all three dimensions (an upper bound), eV": {"r²SCAN": 3.5, "PBEsol": 3.4, "RPBE": 3.19, "optB86b-vdW": 3.34}, "agreement": "r²SCAN, PBEsol, RPBE and optB86b-vdW put the migration barrier from 2.95 to 3.14 eV, a spread of 6% of r²SCAN's value."}, "rates": {"about": "Each is log₁₀ of a rate in s⁻¹, as ν exp(−E/kT) with that functional's energy. ν is 4.4 THz, the frequency in a sine-shaped well of the limiting hop's r²SCAN height, length and mass. That leaves out the entropy and the number of equivalent hops, which can add two or more decades, and an error of 0.1 eV is 0.75 decades at 400 °C.", "one pair's passages over the highest saddle": {"100 °C": {"r²SCAN": -29.8, "PBEsol": -29.7, "RPBE": -27.2, "optB86b-vdW": -29.0}, "400 °C": {"r²SCAN": -10.9, "PBEsol": -10.8, "RPBE": -9.4, "optB86b-vdW": -10.4}, "800 °C": {"r²SCAN": -2.1, "PBEsol": -2.1, "RPBE": -1.2, "optB86b-vdW": -1.8}}}, "the lowest form, in r²SCAN": {"form": "The guest is on a site of Nb, 0.05 Å from its centre. Empty site: Nb (2.9 Å from the guest).", "guest's nearest atoms' distances, Å": {"N": [2.28, 2.28, 2.35, 2.35, 2.35, 2.35], "Nb": [2.85, 2.88, 2.88, 2.94]}, "guest's Bader charge, e": 1.35, "guest's Bader volume, Å³": 12.5, "guest's moment, μB": 0.0, "relaxation volume, Å³": -0.9, "atoms around the guest (x y z from it, Å)": "N 1.43 -0.89 -1.55; N 1.43 -0.89 1.55; N -1.57 -0.85 -1.53; N -1.57 -0.85 1.53; N 0.01 1.82 -1.49; N 0.01 1.82 1.49; Nb 1.45 -2.45 0.00; Nb -0.02 0.03 2.88; Nb -0.02 0.03 -2.88; Nb -1.50 -2.53 0.00; Nb -2.98 0.04 0.00; Nb -1.49 2.61 0.00; Nb 1.49 2.63 0.00"}, "the highest saddle, in r²SCAN": {"on a hop in which": "an atom of Nb moves 2.86 Å", "that atom's nearest atoms' distances, Å": {"N": [1.99, 1.99, 2.37, 2.37, 2.55, 2.55], "Nb": [2.49]}, "guest's nearest atoms' distances, Å": {"N": [2.28, 2.28, 2.35, 2.35, 2.36, 2.36], "Nb": [2.87, 2.89, 2.89, 2.96]}, "guest's Bader charge, e": 1.34, "guest's Bader volume, Å³": 12.4, "guest's moment, μB": 0.0, "relaxation volume, Å³": 1.6, "atoms around the guest (x y z from it, Å)": "N 1.40 -0.90 1.56; N 1.40 -0.90 -1.56; N -0.05 1.82 1.49; N -0.05 1.82 -1.49; N -1.58 -0.87 1.54; N -1.58 -0.87 -1.54; Nb 1.43 -2.49 0.00; Nb -0.06 0.02 2.89; Nb -0.06 0.02 -2.89; Nb -2.96 0.02 0.00; Nb -1.52 -2.56 0.00; Nb 1.42 2.65 0.00; Nb -1.54 2.60 0.00"}, "path": {"about": "Energies here are r²SCAN's with the quicker settings, over form A, which is the lowest with the final ones. These hops can be repeated without end, and each round advances the guest by 2.56 Å along [1 -1 0] on average.", "forms": {"A": {"energy, eV": 0.0, "form": "The guest is on a site of Nb, 0.05 Å from its centre. Empty site: Nb (2.9 Å from the guest)."}, "B": {"energy, eV": 0.51, "form": "The guest is on a site of Nb, 0.0 Å from its centre. Empty site: Nb (5.1 Å from the guest)."}}, "hops": [{"from": "A", "to": "B", "in which": "an atom of Nb moves 2.86 Å", "top, eV": 3.1}, {"from": "B", "to": "A", "in which": "an atom of Nb moves 2.86 Å", "top, eV": 3.1}, {"from": "A", "to": "A", "in which": "an atom of Nb moves 2.86 Å", "top, eV": 2.74}, {"from": "A", "to": "A", "in which": "the guest moves 2.92 Å", "top, eV": 1.41}]}, "run_times": ["r²SCAN relaxation of the perfect supercell, in our DFT code (128 atoms): 78 s on 16 vCPUs (AMD EPYC).", "r²SCAN single points at the full cutoff, on the fine mesh with a search for lower electronic states, and on the coarse mesh, in our DFT code, 2 runs (127 to 128 atoms): 542 to 914 s each on 16 vCPUs (AMD EPYC).", "single points in PBEsol, RPBE, optB86b-vdW, in our DFT code, 2 runs (127 to 128 atoms): 111 to 141 s each on 8 vCPUs (AMD EPYC).", "relaxations of a reference crystal or molecule in each functional, in our DFT code, 8 runs (1 to 2 atoms): 7 to 19 s each on 8 vCPUs (AMD EPYC).", "a search for forms and paths with the learned potential PET-OMat-S 1.0, which only proposes structures (127 atoms): 412 s on 8 vCPUs (AMD EPYC).", "a stretch of the search for the lowest path, which is many r²SCAN relaxations and elastic bands, in our DFT code (127 atoms): 183 s on one H100.", "r²SCAN single points at the full cutoff, on the fine mesh with a search for lower electronic states, and on the coarse mesh, in our DFT code, 5 runs (127 to 128 atoms): 35 to 103 s each on one H100.", "single points in PBEsol, RPBE, optB86b-vdW, in our DFT code, 2 runs (127 to 128 atoms): 14 to 82 s each on one H100.", "a search for single sites' forms with the learned potential PET-OMat-S 1.0, which only proposes structures, 2 runs (127 to 128 atoms): 148 to 329 s each on 4 vCPUs (AMD EPYC).", "r²SCAN relaxations of one site, in our DFT code, 2 runs (127 to 128 atoms): 95 to 106 s each on 8 vCPUs (AMD EPYC, Intel Xeon 6975P-C)."]}